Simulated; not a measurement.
{"formula": "PON9", "space_group": "P2_1/c", "property": "electric field gradients and quadrupole couplings", "method": {"name": "r²SCAN+rVV10", "program": "dft", "known_error": "In our tests on 74 crystals, 83 quadrupole couplings of various elements lay typically 10% from the measured ones, and within 25% four times in five, though small ones can be far off."}, "notes": ["The gradients are for atoms at rest. Vzz is the tensor's principal value of largest size. A coupling is the size of eQVzz/h, for the isotope's tabulated quadrupole moment Q (Stone, IAEA, INDC(NDS)-0833, 2021). A site's number counts its element's sites in the structure's order.", "The remaining notes are on the crystal's structure and ground state.", "In a crystal of molecules, the gap in r²SCAN+rVV10 was typically 35 to 45% narrower than by G₀W₀ in our tests."], "caution": "Some of these results are doubtful; see the notes after them.", "structure": {"cell": {"a": 6.969, "b": 12.02, "c": 7.641, "beta": 111.58}, "sites": [["P", "4e", 0.156, 0.111, 0.1752], ["O", "4e", 0.0862, 0.1107, 0.9694], ["N", "4e", 0.0306, 0.6117, 0.235], ["N", "4e", 0.2125, 0.6116, 0.3408], ["N", "4e", 0.2223, 0.6451, 0.9312], ["N", "4e", 0.2564, 0.5695, 0.8611], ["N", "4e", 0.272, 0.1022, 0.6627], ["N", "4e", 0.2821, 0.1907, 0.7128], ["N", "4e", 0.3151, 0.0097, 0.2929], ["N", "4e", 0.3126, 0.216, 0.2841], ["N", "4e", 0.3835, 0.6123, 0.4232]], "relaxed_in": "r²SCAN+rVV10", "starting_structure": "a measured one from the Crystallography Open Database"}, "values": {"sites": {"P": {"Vzz_1e21_V_per_m2": -5.12, "asymmetry": 0.37}, "O": {"Vzz_1e21_V_per_m2": 7.13, "asymmetry": 0.18, "isotope": "17O", "quadrupole_coupling_size_MHz": 4.41, "highest_NQR_line_MHz": 1.32}, "N1": {"Vzz_1e21_V_per_m2": 10.0, "asymmetry": 0.33, "Vzz_axis": "at 13° to its shortest bond (to N)", "isotope": "14N", "quadrupole_coupling_size_MHz": 4.94, "highest_NQR_line_MHz": 4.12}, "N2": {"Vzz_1e21_V_per_m2": 0.95, "asymmetry": 0.94, "Vzz_axis": "at 53° to its shortest bond (to N)", "isotope": "14N", "quadrupole_coupling_size_MHz": 0.47, "highest_NQR_line_MHz": 0.463}, "N3": {"Vzz_1e21_V_per_m2": 3.56, "asymmetry": 0.28, "Vzz_axis": "at 87° to its shortest bond (to N)", "isotope": "14N", "quadrupole_coupling_size_MHz": 1.76, "highest_NQR_line_MHz": 1.44}, "N4": {"Vzz_1e21_V_per_m2": -1.0, "asymmetry": 0.78, "Vzz_axis": "at 40° to its shortest bond (to N)", "isotope": "14N", "quadrupole_coupling_size_MHz": 0.496, "highest_NQR_line_MHz": 0.468}, "N5": {"Vzz_1e21_V_per_m2": 3.52, "asymmetry": 0.41, "Vzz_axis": "at 86° to its shortest bond (to N)", "isotope": "14N", "quadrupole_coupling_size_MHz": 1.74, "highest_NQR_line_MHz": 1.48}, "N6": {"Vzz_1e21_V_per_m2": -1.07, "asymmetry": 0.68, "Vzz_axis": "at 40° to its shortest bond (to N)", "isotope": "14N", "quadrupole_coupling_size_MHz": 0.527, "highest_NQR_line_MHz": 0.485}, "N7": {"Vzz_1e21_V_per_m2": 10.1, "asymmetry": 0.34, "Vzz_axis": "at 13° to its shortest bond (to N)", "isotope": "14N", "quadrupole_coupling_size_MHz": 4.98, "highest_NQR_line_MHz": 4.17}, "N8": {"Vzz_1e21_V_per_m2": 9.99, "asymmetry": 0.4, "Vzz_axis": "towards a neighbouring N", "isotope": "14N", "quadrupole_coupling_size_MHz": 4.94, "highest_NQR_line_MHz": 4.2}, "N9": {"Vzz_1e21_V_per_m2": 3.5, "asymmetry": 0.36, "Vzz_axis": "at 87° to its shortest bond (to N)", "isotope": "14N", "quadrupole_coupling_size_MHz": 1.73, "highest_NQR_line_MHz": 1.45}}}, "ground_state": {"method": "r²SCAN+rVV10", "program": "dft", "energy_above_hull_meV_per_atom": 627, "magnetic_order": "none"}, "notes_on_the_results": {"notes": ["By Löwdin's projections, N1's p orbital along the axis of Vzz holds 1.07 electrons, and the two across it 1.49 each on average; N7's p orbital along the axis of Vzz holds 1.07 electrons, and the two across it 1.49 each on average; N8's p orbital along the axis of Vzz holds 1.06 electrons, and the two across it 1.49 each on average. These counts move charge from anions to cations, so they compare only between sites with like neighbours, and to about 0.03 electron. In our tests such counts followed large changes of a gradient, but not always those of about 10%.", "Where the asymmetry is near 1, Vzz's sign and axis say little."]}, "run_times": {"this_property": ["r²SCAN+rVV10 single point with electric field gradients (44 atoms, 72 k-points): 17 s on 16 vCPUs (Intel Xeon).", "r²SCAN+rVV10 single point (44 atoms, 72 k-points): 59 s on 16 vCPUs (Intel Xeon).", "Together these used 20 vCPU-minutes."]}}